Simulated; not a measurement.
{"formula": "Ba2Sn3O8", "space_group": "C2/m", "property": "point defect", "of": {"defect": "Cl on O's site", "site": ["O", "4i", 0.3966, 0, 0.5215]}, "method": {"name": "HSE06 supercell at one k-point, with the atoms held where r²SCAN left them after a search in PBEsol, and corrected for its size", "program": "VASP 6.6.1, with our DFT code for the band gap and the permittivities, and pydefect 0.10.1 for the correction", "known_error": "Twenty donors' levels were 0.13 eV from measured ones on average, but the eight deeper than 0.1 eV were 0.3 off and the worst 1.2."}, "notes": ["Charges from +1 to −1 were calculated, in a supercell of 65 atoms whose images lie 10.2 Å apart. There, at one mean-value k-point, away from Γ, VASP relaxed twelve defect structures with PBEsol, and then, with r²SCAN, the best at each charge that the defect held. A relaxation stops, often at its first step in the second functional, once it is predicted to gain under 4 meV more in the first or 8 meV in the second, and that gain is counted. One that runs out of steps may have up to 50 meV left. The size correction (after Kumagai and Oba) uses a static permittivity of 9.3 to 10.4 by axis. Of three sites it is on the one that is lowest at a charge of +1, by 0.66 and 0.71 eV in PBEsol. Its other charges were started only there, and on another site its levels may differ.", "VASP then ran HSE06 on three of the defect's structures and on the perfect cell, with the atoms held. Those are the states that were stable in r²SCAN or might become so, and the hybrid hasn't tested any other charge. The valence-band top is the perfect cell's highest level, moved by r²SCAN's step from its k-point to the true top, and the gap of 3.9 eV is HSE06's by our DFT code. These values leave out spin–orbit coupling, which hardly changes the ground state's gap.", "Only the nearest neighbours are listed, so longer bonds may be left out.", "The remaining notes are on the crystal's structure and ground state.", "The gap in r²SCAN is typically 20 to 30% too narrow, by our tests."], "caution": "Some of these results are doubtful; see the notes after them.", "values": {"host_band_gap_eV": 3.87, "stable_charges": null, "transition_levels": [{"charges": "+1/-1", "above_valence_band_eV": null, "below_conduction_band_eV": null}]}, "structure": {"cell": {"a": 12.628, "b": 6.49, "c": 5.475, "beta": 110.01}, "sites": [["Ba", "4i", 0.2822, 0, 0.832], ["Sn", "2a", 0, 0, 0], ["Sn", "4h", 0, 0.2594, 0.5], ["O", "4i", 0.0914, 0, 0.4031], ["O", "4i", 0.3966, 0, 0.5215], ["O", "8j", 0.0929, 0.2169, 0.8853]], "relaxed_in": "r²SCAN", "starting_structure": "a calculated one, made by putting other elements into a structure from the Materials Project or the Crystallography Open Database and relaxing it with the learned potential PET-OMat"}, "ground_state": {"method": "r²SCAN", "program": "our DFT code", "energy_above_hull_meV_per_atom": 46, "magnetic_order": "none"}, "notes_on_the_results": {"notes": ["As the Fermi level rises through the gap, the defect's charge seems to go from +1 to −1. (+1/−1) isn't settled: at a charge of 0, the study in r²SCAN, with self-interaction taken out, traps its electron, and the hybrid binds it less than that study does, and by under 0.6 eV if at all, on a structure from that study. Whatever that state's energy, the charges +1 and −1 cross 3.80 eV above the valence-band top and 0.07 eV below the conduction-band bottom, so the donor level is at least that deep. The charge of −1 may not be stable at all, since the state at a charge of 0 may lie lower.", "Counting from the valence-band top, the study from r²SCAN's energies, in the same gap, has (+1/0) at 3.41 eV. That study's energy at a charge of 0 isn't plain r²SCAN's, whose self-interaction tends to spread a carrier. The trapped electron's energy is taken from its orbital, as calculated in the same structure without that carrier. Not all of that study's levels are settled.", "At a charge of +1, it has 2 Sn at 2.65 to 2.68 Å, 4 Ba at 2.91 to 3.72 Å and 4 O at 2.96 to 3.13 Å, where O had 2 Sn at 2.06 Å, 1 Ba at 2.58 Å and 3 O at 2.70 to 2.93 Å, and lies 0.7 Å off the site. At a charge of −1, it has 2 Sn at 2.64 to 3.13 Å, 3 O at 2.77 to 3.08 Å and 3 Ba at 2.88 to 3.17 Å, where O had 2 Sn at 2.06 Å, 1 Ba at 2.58 Å and 2 O at 2.93 to 3.27 Å, and lies 1.2 Å off the site.", "With self-interaction taken out, the study in r²SCAN traps an electron 0.45 eV from the conduction-band bottom, at a charge of 0. Methods can differ by half an eV or more on such a carrier, even on one structure.", "At a charge of −1 the extra electrons spread widely from each of the search's usual starting structures that settled in PBEsol, whose conduction band lies too low. So three distorted starting structures were relaxed again at a k-point where that band lies 0.63 eV higher. The lowest structure that kept those electrons localised was relaxed in r²SCAN at the usual k-point, and kept them there too.", "These further numbers aren't settled. A state at a charge of 0 isn't counted, since a carrier is bound less than in r²SCAN with its self-interaction taken out. If it is counted, then by HSE06's own states, at +1, 0 and −1, (+1/0) lies 0.14 eV inside the conduction band.", "No starting structure put a second electron into the first one's distortion, so a state with two may lie lower than any here, which would deepen its level or add one.", "HSE06 often makes so wide a gap too narrow, by a few tenths of an eV or, in the widest, by over 2 eV, so levels may lie further from one edge or both than is given, and one just inside the true gap may be missed."]}, "run_times": {"this_property": ["Our DFT code, r²SCAN single point (13 atoms, 48 k-points): 6 s on 4 vCPUs (AMD EPYC 9R45).", "Our DFT code, HSE06 single point with band energies (13 atoms, 48 k-points, bands at 3 k-points): 82 s on 16 vCPUs (AMD EPYC).", "Our DFT code, r²SCAN single point with band energies (13 atoms, 100 k-points, bands at 4 k-points): 16 s on 4 vCPUs (AMD EPYC).", "Our DFT code, r²SCAN DFPT Γ-point phonons, permittivity and Born charges with their ground state (13 atoms, 48 k-points, further k-points of its own for the field's response): 29 s on 16 vCPUs (AMD EPYC).", "pydefect, finite-size charge corrections, 17 runs: 2 to 3 s each on 4 vCPUs (AMD EPYC), summing to 40 s.", "Its runs, timed or not, include those on the perfect crystal, and the semilocal search for the defect's structures."]}}